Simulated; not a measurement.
{"formula": "CoSn4", "space_group": "I4_1/acd", "property": "orbital make-up of the electronic states", "method": {"name": "r²SCAN, with Löwdin's projections of the states", "program": "our DFT code", "known_error": "In our tests on 61 crystals, our DFT code and VASP agreed within 0.05 eV on a centre and 1 point on a share nine times in ten, but another choice of orbitals often changes a share by 10 to 60% of itself, and typically moves a centre by 0.1 eV, or by 0.3 for an early metal's d and 0.7 for a metal's p."}, "notes": ["Our DFT code projects the states on free atoms' orbitals, made orthogonal by Löwdin's method, and our own script averages over energy, so counts and shares are approximate.", "A shell's centre is the mean energy of the middle 80% of its filled states, over all its element's atoms, and its marks are the means around their 10% and 90% points. Its count includes its share of the bonds, so a formally empty shell has one too.", "Energies are from the Fermi level, and states are counted down to −12 eV, or −17 for Sn 5s and Sn 5p. A shell may have gaps between its marks, so its centre is a mean and needn't be a level. Weight in a distant band can pull a mark far out, and the centre too.", "Densities of states are of both spins, and are converged to about 5%, except beside narrow peaks and in dips. Those at the Fermi level are averaged over about 0.1 eV, so beside a steep edge they take in its tail.", "The rest of the states lies in shells that aren't named, such as most elements' outer s, or in no orbital, as between the atoms. Most metals' empty p shells aren't projected on, so their neighbours' counts and shares take in part of that weight.", "These states are calculated without spin–orbit coupling, which would split Sn 5p.", "The remaining notes are on the crystal's structure and ground state.", "r²SCAN puts the magnetic metals Cr, Fe and Co too low in energy beside many of their compounds, so one that has been made can seem unstable, most of all where that element is among its competing phases. r²SCAN puts grey tin, the reference for Sn, about 0.1 eV per atom too far below white tin, the metal (against the real difference in Mehl et al., arXiv:2010.07168). So a metal's formation energy can be about 0.1 eV too high for each Sn atom, as our fit to measured intermetallics also finds, with a wide scatter. That changes its energy above the hull only where elemental Sn is a competing phase."], "caution": "The crystal's structure or ground state is in some doubt; see the notes after the results.", "values": {"filled_shells": {"Co 3d": {"electrons_per_atom": 8.1, "centre_eV": -1.59, "lower_mark_eV": -3.1, "upper_mark_eV": -0.7}, "Sn 5s": {"electrons_per_atom": 1.5, "centre_eV": -7.14, "lower_mark_eV": -10.4, "upper_mark_eV": -2.5}, "Sn 5p": {"electrons_per_atom": 2.5, "centre_eV": -3.5, "lower_mark_eV": -8.5, "upper_mark_eV": -0.8}}, "states_at_the_fermi_level_per_eV_per_atom": 0.37, "mean_states_per_eV_per_atom_in_ranges_from_the_fermi_level": {"−1.5 to 0 eV": 0.94, "−0.3 to 0 eV": 0.49, "0 to 0.3 eV": 0.36, "0 to 1.5 eV": 0.42}, "shares_at_the_fermi_level_percent": {"Sn 5p": 47, "Co 3d": 33, "Sn 5s": 16, "the rest": 3}, "states_at_the_fermi_level_per_eV_per_atom_of_its_element": {"Co 3d": 0.62, "Sn 5s": 0.075, "Sn 5p": 0.22}}, "structure": {"origin_choice": 2, "cell": {"a": 6.179, "c": 23.357}, "sites": [["Co", "8b", 0, 0.25, 0.125], ["Sn", "32g", 0.1946, 0.0533, 0.3123]], "relaxed_in": "r²SCAN", "starting_structure": "a guess, made by putting other elements into another crystal's structure, and relaxing or resizing it with learned potentials"}, "ground_state": {"method": "r²SCAN", "program": "our DFT code", "energy_above_hull_meV_per_atom": 85, "magnetic_order": "antiferromagnetic", "kind_of_order_is_decided_in_this_method": false}, "notes_on_the_results": {"notes": ["Within 1.5 eV of the Fermi level the density of states, per eV and atom and averaged over about 0.1 eV, is highest (1.62) at −1.30 eV. It stays above half of that from −1.68 to −0.78 eV, which reaches beyond those 1.5 eV. Within 1.5 eV of the Fermi level it is lowest (0.35) at +0.10 eV.", "The remaining notes are on the crystal's structure and ground state.", "The magnetic order is undecided, since the lowest states are too close to rank with confidence. DFT often gives a metal weak moments that the real one lacks, so this one's may not be real."]}, "run_times": {"this_property": ["Our DFT code, r²SCAN single point with density of states (40 atoms, 108 k-points, 363-point k-mesh for the density of states, spin-polarised): 6.1 min on 16 vCPUs (AMD EPYC)."]}}